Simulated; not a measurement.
{"formula": "La2Am", "space_group": "R-3m", "property": "relaxed structure and formation energy", "method": {"name": "r²SCAN", "program": "dft", "known_error": "On compounds of Pa to Cm in our tests, with or without rVV10, it missed over 50 measured formation enthalpies by 0.07 to 0.08 eV per atom and 147 volumes by 2.2% on average."}, "notes": ["DFT took every step of the relaxation. No distortion of lower symmetry was looked for, except any that an order of spins or orbitals brings, so the crystal may be unstable against one.", "The values with spin–orbit coupling rest on a further run, with no atom moved and the spins started along c. All the others leave it out. With Pa to Cm we haven't tested the coupling's effect on the formation energy against measurement, and it can differ much between functionals and between programs.", "The hull is built from a list of measured and predicted phases of these elements, in the same method. Most of those were relaxed by a learned potential and then loosely by DFT, which in a few left the potential's cell as it was.", "In our tests the cohesive energies of Th to Cm missed by up to 1 eV per atom.", "The density takes Am's mass number as 243.", "The states at the Fermi level are averaged over about 0.1 eV.", "A label such as La1 counts that element's sites, in the structure's order.", "Nearly all the compounds of Am from which the hull is built are copies of like elements' compounds, so a missing competing phase is likelier than usual.", "A partly filled 5f shell has several states in r²SCAN, and a calculation can end in one that is up to 0.1 eV per atom above the lowest, with another gap and another ranking of the magnetic orders. In our tests, r²SCAN's volumes for metals with moments on americium ran from 4 to 15% too large. In our tests against measurement, r²SCAN bound trivalent americium too weakly, by about 0.8 eV for each Am atom, and tetravalent by 0.4. So it can make americium divalent where it really isn't.", "The moments on americium are the spins alone, without the orbital moment. In trivalent americium, the usual kind, the orbital moment cancels the spin, so americium may really have no moment.", "Americium has no stable isotope, so this crystal is radioactive.", "DFT can miss strong correlation in the 5f bands of americium, so the real states at the Fermi level may be quite different.", "r²SCAN can give a metal moments that are too large, or that the real one lacks, and can choose the wrong order."], "caution": "Some of these results are doubtful; see the notes after them.", "values": {"formation_energy_eV_per_atom": -0.027, "energy_above_hull_meV_per_atom": 23, "cohesive_energy_eV_per_atom": 3.41, "band_gap_eV": 0.0, "states_at_fermi_level_per_eV_per_atom": 0.95, "unenhanced_sommerfeld_coefficient_mJ_per_K2_per_mol_of_atoms": 2.25, "density_g_per_cm3": 7.8, "volume_Å3_per_atom": 36.96, "magnetic_order": "ferromagnetic", "kind_of_order_is_decided_in_this_method": true, "net_moment_μB_per_formula_unit": 7.52, "formation_energy_with_spin_orbit_eV_per_atom": -0.026, "band_gap_with_spin_orbit_eV": 0.0, "states_at_fermi_level_with_spin_orbit_per_eV_per_atom": 1.12, "dimensions_of_bonding": 3, "is_polar": false, "nearest_neighbours_Å": {"La–Am": 3.67}, "neighbours": {"La1": "3 Am at 3.67 Å and 9 La (6 at 3.77 and 3 at 3.79 Å) [cuboctahedron]", "La2": "3 Am at 3.68 Å and 9 La (3 at 3.74 and 6 at 3.77 Å) [anticuboctahedron]", "Am": "6 La (3 at 3.67 and 3 at 3.68 Å) and 6 Am at 3.77 Å [cuboctahedron]"}, "lowest_mixture_of_other_formulas": [{"formula": "La5Am4", "space_group": "Immm", "share_of_atoms": 0.568, "formation_energy_eV_per_atom": -0.037, "structure_is_by_analogy": true}, {"formula": "La13Am3", "space_group": "Amm2", "share_of_atoms": 0.432, "formation_energy_eV_per_atom": -0.018, "structure_is_by_analogy": true}], "energy_above_that_mixture_meV_per_atom": 2}, "structure": {"cell": {"a": 3.774, "c": 53.931}, "sites": [["La", "6c", 0, 0, 0.1379], ["La", "6c", 0, 0, 0.3052], ["Am", "6c", 0, 0, 0.4165]], "relaxed_in": "r²SCAN", "before_relaxation": {"source": "a guess, made by putting other elements into another crystal's structure, with its cell estimated from like compounds, by learned potentials and a fit to DFT's volumes", "space_group": "R-3m", "cell": {"a": 3.752, "c": 53.441}, "sites": [["La", "6c", 0, 0, 0.1384], ["La", "6c", 0, 0, 0.3045], ["Am", "6c", 0, 0, 0.4169]]}}, "notes_on_the_results": {"notes": ["The formation energy is relative to double hcp La and distorted double hcp Am (antiferromagnetic in r²SCAN, unlike the real metal).", "The crystal lies 23 meV per atom above another structure of this formula, one built by analogy with a form of La₂Nd, in space group I4/mmm. That structure has a formation energy of −0.049 eV per atom and 36.9 Å³ per atom, and is listed with 3 atoms in its primitive cell. On its own mesh of k-points, that structure's gap is zero in r²SCAN.", "The relaxed crystal is itself among the listed phases, one built by analogy with a form of La₂Sm.", "Spin–orbit coupling's change in the states at the Fermi level is so large that it may come from a sharp peak in the density of states, and is then unreliable."]}, "run_times": {"relaxation_and_ground_state": ["r²SCAN single point, 6 runs (6 atoms, spin-polarised): from 9 s (49 k-points) to 54 s (256 k-points, light settings) on 4 vCPUs (AMD EPYC), summing to 2.5 min.", "r²SCAN single point, 7 runs (spin-polarised, light settings): from 22 s (12 atoms, 121 k-points) to 74 s (12 atoms, 200 k-points) on 16 vCPUs (AMD EPYC), summing to 6.0 min.", "r²SCAN relaxation, 4 runs (spin-polarised): from 42 s (6 atoms, 484 k-points, 4 steps) to 69 s (12 atoms, 100 k-points, 7 steps) on 16 vCPUs (AMD EPYC), summing to 3.5 min.", "r²SCAN single point with band energies (6 atoms, 484 k-points, bands at 148 k-points, spin-polarised): 22 s on 16 vCPUs (AMD EPYC).", "r²SCAN single point with density of states (6 atoms, 100 k-points, 800-point k-mesh for the density of states, spin-polarised): 9 s on 16 vCPUs (AMD EPYC).", "r²SCAN+SOC single point with density of states (6 atoms, 100 k-points, 800-point k-mesh for the density of states): 61 s on 16 vCPUs (AMD EPYC).", "Together these used 3.1 vCPU-hours."]}}